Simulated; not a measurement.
{"material": "amorphous SiO₂/largely crystalline HfO₂ with an oxide layer of 50% B and 50% Ca, at 10.9×10¹⁴ cations/cm²", "family": "thinner and thicker dipole layers between amorphous silica and largely crystalline hafnia", "design": {"dopant": "B", "codopant": "Ca", "share": 50, "cations": 12}, "added_cations_1e14_per_cm2": {"B": 5.44, "Ca": 5.44}, "method": "Learned potentials made this structure. NEP89 quenched the two films, and PET-MAD relaxed them, and then, with every mass set to 25 u, melted the middle of the stack at 5000 K, held it at 3200 K for 4.5 ps, cooled it to 1400 K in 9 ps and then to 100 K, and relaxed it. r²SCAN at 500 eV (PAW, Γ point, dipole correction) then relaxed it for up to 12 steps, towards 0.12 eV/Å. Atoms tagged 0 stayed where the potentials put them, and those tagged 2 moved as one body. The undoped stacks' and crystalline oxides' values were calculated beforehand in the DFT code, with the same PAW files. A threshold shift is the vacuum step of a blank, which is the same stack with a layer of HfO₂, less this stack's. The blank's layer has as many cations as this one. What HSE06 adds to the blank is taken from a blank with eight. No cell was tested for whether bonds still join the silica to the hafnia.", "check_against_measurements": "At this dose the method failed its check. With La, Al and Y, mean shifts from the blank were 0.37 V off, where predicting no shift gives 0.29, though the three came out in the measured order. From the stack with no layer, which wasn't the check's zero, they were 0.20 V off. The measured values were interpolated or scaled from other doses, and the other elements and quantities are unchecked at this one. No measured shift was compared for B. No measured shift was compared for Ca.", "limits": "There is no silicon channel, gate metal or fixed charge, and the layer was put at the interface by hand. The potentials have no explicit long-range electrostatics. PET-MAD's energies favour large dipoles more than r²SCAN's do, so it probably exaggerates differences between layers. The slab's free faces can set its gap. The melt's height is fixed by an assumed volume for each oxide, which the added thickness mostly repeats.", "note": "This is one small glass. Its step scatters from glass to glass by 0.6 to 1.2 V, depending on the layer, so only the mean of many is a prediction. A state's shares are as the DFT code divides it among the atoms, and another division would give other shares.", "zero_of_the_shifts": "The blank only adds HfO₂ to HfO₂, which should shift nothing, yet its vacuum step lies 0.41 ± 0.05 V from that of the stack with no layer, for an unknown cause. So the zero of these shifts is unsure by about that much, and those from the blank were mostly more negative than the measured ones.", "threshold_shift_of_all_cells_V": {"mean": -0.853, "standard_error": 0.074, "cells": 128, "mean_from_the_stack_with_no_layer": -0.443}, "r2SCAN": {"vacuum_step_hafnia_less_silica_eV": -0.184, "slab_gap_eV": 4.416, "highest_filled_state_shares": {"O": 0.95, "Si": 0.0, "Hf": 0.04, "B": 0.0, "Ca": 0.0}, "lowest_empty_state_shares": {"O": 0.71, "Si": 0.25, "Hf": 0.01, "B": 0.01, "Ca": 0.02}, "threshold_shift_V": -2.066, "largest_force_left_eV_per_angstrom": 0.109, "dopants": {"B": {"effective_coordination_number": 2.81, "oxygen_bond_angstrom": 1.356, "share_of_its_oxygens_on_Si": 0.18, "share_of_its_oxygens_on_Hf": 0.53}, "Ca": {"effective_coordination_number": 4.89, "oxygen_bond_angstrom": 2.34, "share_of_its_oxygens_on_Si": 0.17, "share_of_its_oxygens_on_Hf": 0.62}}, "Si_O_Si_bridges": 45, "oxygens_on_one_Si": 6, "O_O_bonds": 0}, "structure_from_the_learned_potentials": {"cell_angstrom": [10.5, 10.5, 29.0], "elements": "O O O O O Si Si Si Si O Si Si O O O O O O O O Si Si O O Si Si O O O O Si O O Si Si O O Si O O Si Si Si Si O Si O O O O O O Si Si O O O Si O O O O O Si O O O O O Si O O Hf O Hf Hf Hf Hf O O O O O O O O O O O Hf O O O O O O O O O O O O O O Hf Hf Hf O O O O O Hf Hf Hf O O O O O Hf Hf Hf Hf Hf Hf O Hf O Hf Hf O O O O O Hf Hf O O Hf O O O B O O Ca Ca B Ca O B O O O Ca O B Ca O O O O O B O O Ca O B", "tags": "011010011110010011100101011000111100001111111011100001110000000000111001221111211121211221222121121212211212212121211212122122221122111121222112111111111111111111111111111", "positions_angstrom": [[1.5, 6.109, 8.367], [5.878, 2.808, 11.819], [0.361, 0.855, 11.505], [9.453, 1.032, 5.04], [1.739, 3.067, 11.761], [4.208, 8.184, 6.045], [9.647, 2.476, 5.835], [8.526, 7.479, 13.584], [0.209, 7.078, 11.363], [3.748, 9.267, 10.465], [7.003, 3.993, 9.223], [3.072, 6.487, 8.234], [7.533, 4.379, 7.736], [10.455, 5.442, 11.356], [8.498, 3.562, 5.421], [2.8, 2.696, 7.359], [2.271, 1.426, 9.701], [4.883, 1.968, 16.265], [4.387, 7.576, 12.289], [9.347, 2.106, 7.398], [7.524, 4.675, 6.15], [9.58, 4.53, 10.324], [7.769, 8.031, 7.479], [9.886, 2.959, 10.418], [6.704, 9.218, 7.509], [0.009, 6.544, 8.593], [5.988, 5.434, 12.08], [3.265, 4.152, 5.275], [8.193, 6.123, 5.765], [9.105, 8.671, 5.239], [1.869, 1.517, 11.3], [10.283, 10.4, 16.645], [9.208, 0.517, 9.534], [6.691, 1.729, 10.934], [9.963, 10.041, 5.551], [0.976, 9.902, 5.032], [5.645, 8.907, 6.324], [2.952, 1.328, 8.224], [5.735, 0.401, 10.831], [2.831, 0.833, 12.367], [5.617, 6.668, 13.019], [3.342, 7.729, 11.001], [9.536, 1.437, 10.816], [5.203, 4.241, 11.357], [9.837, 5.107, 8.836], [2.338, 2.895, 5.802], [8.121, 1.4, 11.711], [3.609, 6.727, 9.768], [3.684, 4.332, 11.825], [3.351, 7.867, 7.398], [0.69, 3.065, 5.67], [9.98, 10.101, 7.174], [4.397, 5.188, 5.913], [4.887, 10.141, 9.628], [5.874, 9.104, 8.907], [5.04, 6.148, 14.451], [5.934, 4.643, 5.71], [2.359, 10.478, 5.647], [3.961, 5.355, 7.481], [3.424, 9.337, 5.225], [2.252, 0.192, 7.279], [2.692, 1.472, 5.052], [4.458, 0.77, 8.487], [8.807, 7.499, 6.372], [10.143, 7.243, 7.235], [4.354, 6.725, 5.298], [10.331, 7.55, 9.846], [5.498, 4.374, 9.739], [7.048, 2.356, 9.472], [9.003, 0.622, 7.955], [7.481, 0.161, 7.525], [1.804, 7.531, 11.558], [3.971, 5.147, 23.539], [5.121, 3.396, 23.964], [2.776, 8.581, 19.827], [8.357, 5.425, 16.17], [0.19, 6.863, 18.469], [8.487, 8.63, 16.496], [10.371, 3.406, 23.968], [3.984, 10.461, 19.299], [6.939, 8.876, 18.199], [4.414, 5.064, 16.522], [2.679, 3.404, 23.915], [1.458, 8.671, 18.31], [5.442, 5.148, 22.15], [9.358, 1.617, 17.963], [1.511, 6.999, 20.29], [5.44, 8.649, 22.148], [10.368, 10.405, 23.963], [5.743, 0.002, 18.363], [7.926, 10.404, 23.913], [7.968, 8.653, 21.956], [5.442, 1.651, 22.145], [5.705, 0.728, 14.386], [2.676, 10.401, 23.911], [1.606, 10.448, 20.327], [9.382, 4.996, 18.048], [2.72, 1.656, 21.956], [1.472, 1.602, 18.321], [2.718, 8.655, 21.951], [9.298, 0.014, 20.051], [5.118, 10.4, 23.96], [5.116, 6.898, 23.963], [5.178, 10.134, 16.468], [0.294, 10.364, 18.688], [1.306, 10.406, 22.438], [2.821, 1.719, 19.788], [7.969, 5.152, 21.958], [10.367, 6.902, 23.964], [8.8, 3.45, 15.641], [7.924, 6.906, 23.914], [0.629, 3.341, 16.255], [6.56, 3.4, 22.438], [8.09, 1.742, 19.85], [1.31, 3.406, 22.44], [6.878, 3.405, 20.397], [6.838, 6.891, 20.236], [7.971, 1.655, 21.957], [6.757, 10.402, 20.277], [7.928, 3.403, 23.915], [5.501, 3.396, 17.525], [3.969, 8.649, 23.536], [9.219, 8.653, 23.541], [8.058, 5.055, 19.788], [6.556, 6.9, 22.439], [9.222, 5.152, 23.542], [2.675, 6.905, 23.907], [3.974, 1.65, 23.539], [6.432, 4.46, 15.564], [0.344, 3.455, 18.424], [6.557, 10.401, 22.438], [0.19, 8.655, 22.151], [9.382, 3.329, 19.893], [6.62, 1.803, 18.342], [2.737, 9.71, 14.673], [7.213, 7.094, 16.329], [9.223, 1.655, 23.542], [8.102, 8.597, 19.901], [0.192, 1.658, 22.152], [2.72, 5.15, 21.954], [1.305, 6.904, 22.435], [9.307, 6.776, 19.927], [1.591, 3.344, 20.208], [0.19, 5.154, 22.149], [5.318, 5.227, 15.466], [9.462, 8.7, 18.377], [1.442, 5.204, 18.102], [4.456, 10.044, 13.012], [3.055, 5.225, 19.741], [2.486, 8.538, 15.11], [5.744, 6.902, 18.002], [10.185, 1.948, 14.515], [2.661, 3.715, 12.57], [6.926, 7.617, 13.058], [7.957, 4.638, 10.383], [8.011, 0.332, 16.362], [2.176, 5.108, 15.76], [2.568, 3.733, 13.901], [9.2, 0.71, 16.896], [7.868, 1.621, 14.413], [9.811, 6.994, 16.575], [8.708, 8.769, 14.526], [8.722, 6.028, 14.251], [4.018, 7.263, 19.223], [9.657, 7.703, 12.39], [5.257, 0.756, 15.673], [6.805, 4.876, 18.151], [2.294, 7.359, 15.463], [1.85, 1.502, 14.53], [4.075, 3.126, 18.912], [10.063, 2.927, 15.45]]}, "structure_after_r2SCAN": {"cell_angstrom": [10.5, 10.5, 29.0], "elements": "O O O O O Si Si Si Si O Si Si O O O O O O O O Si Si O O Si Si O O O O Si O O Si Si O O Si O O Si Si Si Si O Si O O O O O O Si Si O O O Si O O O O O Si O O O O O Si O O Hf O Hf Hf Hf Hf O O O O O O O O O O O Hf O O O O O O O O O O O O O O Hf Hf Hf O O O O O Hf Hf Hf O O O O O Hf Hf Hf Hf Hf Hf O Hf O Hf Hf O O O O O Hf Hf O O Hf O O O B O O Ca Ca B Ca O B O O O Ca O B Ca O O O O O B O O Ca O B", "tags": "011010011110010011100101011000111100001111111011100001110000000000111001221111211121211221222121121212211212212121211212122122221122111121222112111111111111111111111111111", "positions_angstrom": [[1.5, 6.109, 8.367], [5.892, 2.941, 11.777], [0.364, 0.922, 11.51], [9.453, 1.032, 5.04], [1.777, 3.125, 11.703], [4.208, 8.184, 6.045], [9.647, 2.476, 5.835], [8.523, 7.837, 13.353], [0.216, 7.209, 11.284], [3.686, 9.353, 10.341], [7.014, 4.037, 9.227], [3.072, 6.487, 8.234], [7.533, 4.379, 7.736], [10.423, 5.575, 11.352], [8.498, 3.562, 5.421], [2.8, 2.696, 7.359], [2.236, 1.455, 9.668], [5.316, 2.518, 15.98], [4.395, 7.747, 12.159], [9.347, 2.106, 7.398], [7.524, 4.675, 6.15], [9.582, 4.597, 10.349], [7.769, 8.031, 7.479], [9.894, 3.028, 10.438], [6.704, 9.218, 7.509], [0.016, 6.551, 8.582], [5.983, 5.565, 12.062], [3.265, 4.152, 5.275], [8.193, 6.123, 5.765], [9.105, 8.671, 5.239], [1.878, 1.565, 11.277], [10.713, 11.172, 16.2], [9.213, 0.575, 9.537], [6.675, 1.802, 10.934], [9.963, 10.041, 5.551], [0.976, 9.902, 5.032], [5.645, 8.907, 6.324], [2.952, 1.328, 8.224], [5.73, 0.465, 10.827], [2.864, 0.889, 12.31], [5.658, 6.914, 12.853], [3.322, 7.843, 10.919], [9.538, 1.502, 10.823], [5.216, 4.373, 11.308], [9.829, 5.132, 8.844], [2.338, 2.895, 5.802], [8.112, 1.5, 11.693], [3.612, 6.773, 9.748], [3.678, 4.452, 11.681], [3.351, 7.867, 7.398], [0.69, 3.065, 5.67], [9.98, 10.101, 7.174], [4.397, 5.188, 5.913], [4.906, 10.176, 9.624], [5.9, 9.126, 8.922], [5.064, 6.578, 14.331], [5.934, 4.643, 5.71], [2.359, 10.478, 5.647], [3.961, 5.355, 7.481], [3.424, 9.337, 5.225], [2.252, 0.192, 7.279], [2.692, 1.472, 5.052], [4.458, 0.77, 8.487], [8.807, 7.499, 6.372], [10.143, 7.243, 7.235], [4.354, 6.725, 5.298], [10.355, 7.625, 9.758], [5.524, 4.494, 9.697], [7.019, 2.404, 9.458], [9.003, 0.622, 7.955], [7.481, 0.161, 7.525], [1.805, 7.631, 11.496], [4.26, 5.75, 23.206], [5.41, 3.999, 23.631], [3.014, 9.185, 19.505], [8.481, 5.96, 16.01], [0.472, 7.471, 18.075], [8.561, 9.153, 16.168], [10.66, 4.008, 23.635], [4.241, 11.035, 19.05], [7.173, 9.439, 17.912], [4.61, 5.568, 16.444], [2.968, 4.006, 23.582], [1.732, 9.273, 17.934], [5.731, 5.75, 21.817], [9.619, 2.112, 17.671], [1.756, 7.6, 19.929], [5.73, 9.252, 21.814], [10.657, 11.008, 23.63], [5.988, 0.56, 18.121], [8.215, 11.006, 23.58], [8.257, 9.256, 21.623], [5.732, 2.253, 21.812], [5.847, 1.125, 14.118], [2.966, 11.003, 23.577], [1.846, 11.043, 19.98], [9.682, 5.594, 17.791], [3.01, 2.258, 21.622], [1.774, 2.205, 17.979], [3.008, 9.257, 21.618], [9.602, 0.578, 19.757], [5.408, 11.002, 23.627], [5.405, 7.5, 23.63], [5.339, 10.664, 16.248], [0.575, 10.972, 18.329], [1.596, 11.008, 22.104], [3.087, 2.304, 19.481], [8.259, 5.754, 21.625], [10.656, 7.505, 23.631], [8.887, 3.984, 15.56], [8.214, 7.509, 23.58], [0.743, 3.84, 15.966], [6.849, 4.002, 22.105], [8.388, 2.305, 19.539], [1.599, 4.009, 22.106], [7.16, 4.009, 20.038], [7.144, 7.469, 19.912], [8.26, 2.258, 21.624], [7.048, 10.989, 19.96], [8.218, 4.006, 23.582], [5.833, 3.917, 17.303], [4.258, 9.251, 23.203], [9.509, 9.255, 23.208], [8.37, 5.653, 19.496], [6.845, 7.502, 22.106], [9.512, 5.755, 23.209], [2.964, 7.507, 23.573], [4.264, 2.252, 23.206], [6.557, 4.944, 15.344], [0.604, 4.03, 18.129], [6.847, 11.004, 22.105], [0.48, 9.257, 21.818], [9.668, 3.893, 19.589], [6.926, 2.319, 18.052], [2.795, 9.991, 14.703], [7.288, 7.63, 16.035], [9.512, 2.257, 23.209], [8.428, 9.214, 19.563], [0.482, 2.261, 21.819], [3.009, 5.752, 21.62], [1.594, 7.506, 22.102], [9.604, 7.442, 19.543], [1.867, 3.938, 19.88], [0.48, 5.756, 21.816], [5.444, 5.71, 15.344], [9.719, 9.389, 17.946], [1.696, 5.761, 17.752], [4.512, 10.224, 13.08], [3.292, 5.816, 19.396], [2.454, 8.828, 15.072], [5.995, 7.454, 17.823], [10.16, 2.626, 14.167], [2.714, 3.799, 12.473], [6.939, 7.892, 12.783], [7.958, 4.685, 10.394], [8.339, 0.853, 16.012], [2.443, 5.401, 15.496], [2.689, 3.843, 13.8], [9.522, 1.284, 16.522], [7.824, 2.362, 14.231], [9.876, 7.562, 16.274], [8.688, 9.194, 14.194], [8.749, 6.41, 14.043], [4.263, 7.87, 18.95], [9.673, 7.986, 12.19], [5.48, 1.252, 15.418], [7.148, 5.462, 17.816], [2.17, 7.637, 15.332], [1.657, 1.701, 14.533], [4.369, 3.652, 18.636], [10.129, 3.509, 15.192]]}, "run_times": ["melt and quench of 2 cells with the learned potential PET-MAD, 64 runs (171 atoms): 2,069 to 6,524 s each on 4 vCPUs (AMD EPYC, Intel Xeon).", "r²SCAN relaxation, 128 runs (171 atoms): 123 to 849 s each on 16 vCPUs (AMD EPYC, Intel Xeon).", "HSE06 single point, 4 runs (171 atoms): 473 to 707 s each on 16 vCPUs (AMD EPYC)."]}